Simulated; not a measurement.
{"material": "YGa on β-Ga₂O₃(100)", "family": "contacts to zinc oxide and gallium oxide", "design": {"semiconductor": "beta-Ga2O3", "face": "(100)", "contact": "YGa"}, "name": "YGa on β-Ga₂O₃(100)", "semiconductor": "beta-Ga2O3", "semiconductor_face": "(100)", "contact": "YGa", "contact_structure": "relaxed from COD 2310244", "contact_space_group": "Cmcm", "spin": "none, so any magnetic order is left out", "terminating_element": null, "segregated_element": null, "method": "Periodic cells of alternating semiconductor and contact, each with two interfaces and its own orientation of the contact, which takes the strain. The learned potential PET-MAD chose each cell's endings and arrangement. The DFT code then relaxed all but the semiconductor's middle in r²SCAN (PAW, 480 eV). A barrier joins r²SCAN's Fermi level to the bulk's HSE06 band edges through the electrostatic potential in that middle. It and the interface energy are means of the cell's two interfaces. The interface energy is against the bulk semiconductor and the strained contact, whose strain energy is the learned potential's, at the chemical potentials given, which are in the middle of any range that is left free, and against the pure element for any added atoms. That with no reservoir has each cell at the potentials that favour it least, of those that the two crystals allow. A relaxation has settled once its forces are under 0.12 eV/Å and the next step promises under 0.03 eV, or once they are under 0.35 eV/Å and two steps have gained under 0.03 eV.", "check_against_measurements": {"summary": "This method failed its comparison with measurements on such contacts. Against published electron barriers of 28 contacts on ZnO and β-Ga₂O₃, it was 0.57 eV off (root mean square), and 0.28 eV too low on average. The difference between two contacts was 0.75 eV off, which is worse than the 0.25 eV of predicting none, as it makes barriers vary with the metal far more than measured ones do. Compounds and interface energies are unchecked. That comparison came before the search was made to favour stoichiometric faces, and a rerun of most of its cases was still worse than predicting none. The calculated gaps of ZnO and β-Ga₂O₃ are only 2.50 and 4.19 eV, against a measured 3.35 (as quoted in Allen's thesis, University of Canterbury, 2008) and 4.88 (as quoted by Mock et al., Physical Review B 96, 245205, 2017), so hole barriers are probably too low. So these values are this method's, and aren't known to be a real contact's.", "properties": {}}, "notes": ["every interface is clean and at 0 K; the search lets the outer 3 to 4 Å of each crystal mix, which for a reactive metal can take up most or all of the contact, as that may be only 11 Å thick", "the search is short and can miss the lowest arrangement, and the barriers have no image lowering or band bending", "the k-mesh is shifted to leave out the zone's centre, so states at a band's very edge aren't sampled; a negative barrier means that the Fermi level lies in the band, and its size is rough", "in choosing the cells, any more or less O than a stoichiometric face has was priced at whichever end of the semiconductor's range of chemical potentials favours it least"], "caution": "Some of these results are doubtful; see the notes after them.", "electron_barrier_eV": -0.19, "hole_barrier_eV": 4.37, "hse06_band_gap_eV": 4.19, "interface_energy_J_per_m2": -4.31, "interface_energy_with_no_reservoir_J_per_m2": -2.67, "values_are": "means over the cells", "cells_without_a_result": 0, "barrier_standard_error_eV": 0.27, "barrier_standard_error_is": "from the 0.27 eV by which such a contact's cells usually scatter", "chemical_potentials_against_the_elements_eV": {"Ga": -0.78, "O": -2.96, "Y": -0.78}, "cells": [{"contact_face": "(010)", "contact_strains_percent": [4.0, -3.9], "area_angstrom2": 35.3, "formula": "Ga42O56Y14", "electron_barrier_eV": -0.19, "hole_barrier_eV": 4.37, "interface_energy_J_per_m2": -4.31, "k_mesh": [6, 4, 1], "largest_force_eV_per_angstrom": 0.068, "relaxation_settled": true, "thickest_mixed_layer_angstrom": 3.7, "contact_atoms": 22, "contact_atoms_over_3.6_angstrom_from_the_semiconductors": 8, "structure_from_the_learned_potential": {"lattice_angstrom": [[0.0, 5.808, 0.0], [-6.077, 0.0, 0.0], [-1.784, -1.363, 43.209]], "species": ["Ga", "Ga", "Y", "Y", "Ga", "Ga", "Y", "Y", "O", "O", "O", "O", "Y", "Y", "O", "O", "O", "O", "Ga", "Ga", "Ga", "Ga", "O", "O", "O", "O", "Ga", "Ga", "Ga", "Ga", "O", "O", "O", "O", "O", "O", "O", "O", "Ga", "Ga", "Ga", "Ga", "O", "O", "O", "O", "Ga", "Ga", "Ga", "Ga", "O", "O", "O", "O", "O", "O", "O", "O", "Ga", "Ga", "Ga", "Ga", "O", "O", "O", "O", "Ga", "Ga", "Ga", "Ga", "O", "O", "O", "O", "O", "O", "O", "O", "Ga", "Ga", "Ga", "Ga", "O", "O", "O", "O", "Ga", "Ga", "Ga", "Ga", "O", "O", "O", "O", "Y", "Y", "O", "O", "O", "O", "Y", "Y", "Ga", "Ga", "Ga", "Ga", "Y", "Y", "Y", "Y", "Ga", "Ga"], "cartesian_positions_angstrom": [[-4.287, 1.361, -19.701], [-1.247, 4.263, -19.701], [-1.233, 1.351, -18.793], [-4.265, 4.257, -18.781], [-4.321, 1.366, -17.183], [-1.278, 4.266, -17.183], [-1.54, 1.499, -15.264], [-4.581, 4.379, -15.263], [-0.009, 0.033, -14.209], [-3.042, 0.026, -14.2], [-3.047, 2.939, -14.17], [-6.082, 2.932, -14.145], [-4.562, 1.46, -13.515], [-1.526, 4.407, -13.51], [-4.556, 1.592, -11.19], [-1.518, 4.295, -11.175], [-1.517, 1.722, -11.135], [-4.556, 4.167, -11.102], [-3.038, 2.939, -10.763], [-6.075, 2.941, -10.764], [-1.517, 0.112, -10.127], [-4.555, -0.023, -10.116], [-3.034, 0.066, -9.113], [-0.0, 0.066, -9.113], [-3.037, 2.908, -8.91], [-6.077, 2.907, -8.91], [-4.558, 2.941, -7.831], [-1.519, 2.945, -7.828], [-3.037, 5.779, -7.064], [-0.0, 5.779, -7.064], [-4.556, 4.586, -7.086], [-1.518, 4.582, -7.072], [-1.518, 1.343, -6.94], [-4.556, 1.343, -6.939], [-3.038, 0.15, -5.104], [0.001, 0.15, -5.104], [-3.038, 2.77, -4.931], [0.0, 2.77, -4.931], [-1.519, 1.561, -4.864], [-4.557, 1.561, -4.864], [-3.038, 4.38, -4.054], [0.0, 4.38, -4.054], [-1.519, 4.423, -3.02], [-4.557, 4.423, -3.02], [-1.519, 1.426, -2.931], [-4.557, 1.426, -2.931], [0.0, 1.469, -1.897], [-3.038, 1.469, -1.897], [-1.519, 4.288, -1.087], [-4.557, 4.288, -1.087], [0.0, 3.079, -1.02], [-3.038, 3.079, -1.02], [0.0, 5.69, -0.913], [-3.038, 5.69, -0.913], [-1.519, 4.504, 0.913], [-4.557, 4.504, 0.913], [-1.519, 1.308, 1.02], [-4.557, 1.308, 1.02], [0.0, 0.099, 1.087], [-3.038, 0.099, 1.087], [-1.519, 2.918, 1.897], [-4.557, 2.918, 1.897], [0.0, 2.961, 2.931], [-3.038, 2.961, 2.931], [0.0, 5.772, 3.02], [-3.038, 5.772, 3.02], [-4.557, 0.006, 4.054], [-1.519, 0.006, 4.054], [0.0, 2.826, 4.864], [-3.038, 2.826, 4.864], [-4.557, 1.616, 4.931], [-1.519, 1.616, 4.931], [-4.558, 4.236, 5.098], [-1.518, 4.236, 5.098], [0.001, 3.043, 6.933], [-3.039, 3.043, 6.931], [-3.039, 5.614, 7.065], [-0.0, 5.611, 7.078], [-4.557, 4.419, 7.061], [-1.521, 4.419, 7.061], [-3.04, 1.444, 7.826], [0.002, 1.446, 7.829], [-1.521, 1.476, 8.898], [-4.556, 1.475, 8.906], [-4.556, 4.315, 9.104], [-1.522, 4.315, 9.102], [-0.001, 4.404, 10.108], [-3.039, 4.284, 10.119], [-1.519, 1.451, 10.752], [-4.558, 1.448, 10.766], [-0.003, 0.22, 11.074], [-3.038, 2.668, 11.109], [-3.036, 0.102, 11.15], [-0.003, 2.786, 11.165], [-3.034, 5.777, 13.522], [-0.002, 2.925, 13.528], [-1.518, 1.445, 14.148], [-4.555, 1.446, 14.07], [-4.555, 4.351, 14.215], [-1.519, 4.35, 14.164], [-3.04, 2.88, 15.327], [0.008, 0.011, 15.328], [-6.063, 2.884, 16.821], [-3.039, 5.814, 16.821], [-4.548, 4.346, 18.185], [-1.51, 1.442, 18.191], [-4.552, 1.445, 18.901], [-1.514, 4.348, 18.888], [-4.554, 4.348, 21.276], [-1.514, 1.445, 21.274], [-4.549, 1.446, 22.008], [-1.51, 4.35, 22.008]]}, "structure_relaxed_in_r2scan": {"lattice_angstrom": [[0.0, 5.808, 0.0], [-6.077, 0.0, 0.0], [-1.776, -1.381, 43.2]], "species": ["Ga", "Ga", "Y", "Y", "Ga", "Ga", "Y", "Y", "O", "O", "O", "O", "Y", "Y", "O", "O", "O", "O", "Ga", "Ga", "Ga", "Ga", "O", "O", "O", "O", "Ga", "Ga", "Ga", "Ga", "O", "O", "O", "O", "O", "O", "O", "O", "Ga", "Ga", "Ga", "Ga", "O", "O", "O", "O", "Ga", "Ga", "Ga", "Ga", "O", "O", "O", "O", "O", "O", "O", "O", "Ga", "Ga", "Ga", "Ga", "O", "O", "O", "O", "Ga", "Ga", "Ga", "Ga", "O", "O", "O", "O", "O", "O", "O", "O", "Ga", "Ga", "Ga", "Ga", "O", "O", "O", "O", "Ga", "Ga", "Ga", "Ga", "O", "O", "O", "O", "Y", "Y", "O", "O", "O", "O", "Y", "Y", "Ga", "Ga", "Ga", "Ga", "Y", "Y", "Y", "Y", "Ga", "Ga"], "cartesian_positions_angstrom": [[-4.299, 1.376, -19.739], [-1.262, 4.281, -19.74], [-1.234, 1.365, -18.786], [-4.268, 4.27, -18.774], [-4.324, 1.387, -17.157], [-1.284, 4.278, -17.159], [-1.551, 1.498, -15.274], [-4.592, 4.381, -15.276], [0.001, 0.028, -14.198], [-3.034, 0.019, -14.194], [-3.037, 2.933, -14.183], [-6.073, 2.924, -14.17], [-4.555, 1.461, -13.506], [-1.518, 4.398, -13.503], [-4.557, 1.572, -11.169], [-1.516, 4.308, -11.159], [-1.516, 1.713, -11.077], [-4.556, 4.167, -11.046], [-3.036, 2.937, -10.771], [-6.074, 2.937, -10.769], [-1.517, 0.099, -10.101], [-4.556, -0.017, -10.093], [-3.035, 0.058, -9.033], [-0.0, 0.059, -9.031], [-3.036, 2.913, -8.877], [-6.076, 2.914, -8.876], [-4.556, 2.942, -7.826], [-1.518, 2.942, -7.823], [-3.036, 5.761, -7.065], [0.0, 5.761, -7.065], [-4.556, 4.559, -6.978], [-1.518, 4.556, -6.971], [-1.518, 1.345, -6.874], [-4.556, 1.346, -6.876], [-3.038, 0.162, -5.043], [0.001, 0.162, -5.043], [-3.038, 2.77, -4.931], [0.0, 2.77, -4.931], [-1.519, 1.561, -4.864], [-4.557, 1.561, -4.864], [-3.038, 4.38, -4.054], [0.0, 4.38, -4.054], [-1.519, 4.423, -3.02], [-4.557, 4.423, -3.02], [-1.519, 1.426, -2.931], [-4.557, 1.426, -2.931], [0.0, 1.469, -1.897], [-3.038, 1.469, -1.897], [-1.519, 4.288, -1.087], [-4.557, 4.288, -1.087], [0.0, 3.079, -1.02], [-3.038, 3.079, -1.02], [0.0, 5.69, -0.913], [-3.038, 5.69, -0.913], [-1.519, 4.504, 0.913], [-4.557, 4.504, 0.913], [-1.519, 1.308, 1.02], [-4.557, 1.308, 1.02], [0.0, 0.099, 1.087], [-3.038, 0.099, 1.087], [-1.519, 2.918, 1.897], [-4.557, 2.918, 1.897], [0.0, 2.961, 2.931], [-3.038, 2.961, 2.931], [0.0, 5.772, 3.02], [-3.038, 5.772, 3.02], [-4.557, 0.006, 4.054], [-1.519, 0.006, 4.054], [0.0, 2.826, 4.864], [-3.038, 2.826, 4.864], [-4.557, 1.616, 4.931], [-1.519, 1.616, 4.931], [-4.558, 4.225, 5.044], [-1.519, 4.225, 5.044], [-0.0, 3.04, 6.878], [-3.038, 3.041, 6.877], [-3.039, 5.637, 6.973], [-0.001, 5.635, 6.978], [-4.558, 4.433, 7.065], [-1.52, 4.433, 7.066], [-3.039, 1.444, 7.826], [0.0, 1.443, 7.828], [-1.52, 1.473, 8.874], [-4.557, 1.472, 8.876], [-4.557, 4.328, 9.031], [-1.521, 4.328, 9.033], [0.0, 4.394, 10.092], [-3.04, 4.294, 10.097], [-1.52, 1.447, 10.768], [-4.557, 1.447, 10.773], [0.004, 0.216, 11.027], [-3.043, 2.674, 11.052], [-3.035, 0.09, 11.138], [-0.003, 2.798, 11.149], [-3.034, 5.777, 13.525], [0.001, 2.918, 13.528], [-1.517, 1.443, 14.167], [-4.556, 1.442, 14.09], [-4.555, 4.347, 14.226], [-1.517, 4.348, 14.16], [-3.037, 2.881, 15.331], [0.004, 0.006, 15.331], [-6.069, 2.884, 16.782], [-3.04, 5.81, 16.781], [-4.553, 4.346, 18.159], [-1.516, 1.443, 18.172], [-4.553, 1.442, 18.837], [-1.515, 4.347, 18.823], [-4.554, 4.35, 21.219], [-1.512, 1.448, 21.221], [-4.557, 1.448, 21.981], [-1.519, 4.353, 21.978]]}}], "notes_on_the_results": {"notes": ["in cell 1 one or more of the contact's atoms have at least four O neighbours, as in their oxide, which the mixed layer's thickness can miss; the barrier is that of this reacted interface", "at electron barriers under 0.31 eV the Fermi level is inside r²SCAN's own conduction band, whose electrons may hold the barrier up", "in its cell the two crystals have mixed, so the interface isn't abrupt: the barrier there is that of the mixed layer found, and not of the contact's own crystal and face, and the interface energy includes the heat of that reaction, as far as this thin cell and short search let it go", "the search could add or remove atoms at the chemical potentials given, as if from a reservoir, and the interface energy includes what that gained; had the two crystals been their only source, with pure elements left over, the same cells would give −2.67 J/m², or less if those elements reacted in turn", "the valence edge is the highest level on the k-mesh, without spin–orbit coupling, so the gap and the hole barrier may be a little over this method's converged values"]}, "run_times": ["structure search with the learned potential PET-MAD, 3 runs (112 to 225 atoms): 658 to 1,227 s each on 16 vCPUs (AMD EPYC).", "r²SCAN relaxation (112 atoms): 120 s on 16 vCPUs (Intel Xeon).", "r²SCAN single point (112 atoms): 790 s on 16 vCPUs (Intel Xeon)."]}